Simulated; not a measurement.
{"formula": "La5Ge3", "space_group": "P6_3/mcm", "property": "relaxed structure and ground state", "method": {"name": "RPBE", "program": "dft", "in_general": "The crystal is relaxed with density functional theory in a plane-wave PAW code, using RPBE, a GGA functional, with spin. DFT starts from a learned potential's guess (PET-MAD or PET-OMat) where that lies near the starting structure, and from the starting structure too where the guess goes far. A few collinear magnetic orders are tried wherever a moment survives, and the relaxation keeps the starting symmetry unless such an order lowers it. All this is at 0 K, for perfectly ordered crystals, without zero-point energy, spin–orbit coupling, a Hubbard U or long-range dispersion forces."}, "values": {"volume_Å3_per_atom": 31.58, "density_g_per_cm3": 6.0, "formation_energy_eV_per_atom": -0.696, "band_gap_eV": 0.0, "magnetic_order": "none"}, "structure": {"cell": {"a": 9.107, "c": 7.033}, "sites": [["La", "4d", "1/3", "2/3", 0], ["La", "6g", 0.2482, 0, 0.25], ["Ge", "6g", 0.6081, 0, 0.25]], "relaxed_in": "RPBE", "starting_structure": "a calculated one from the Materials Project", "before_relaxation": {"space_group": "P6_3/mcm", "cell": {"a": 9.016, "c": 6.963}, "sites": [["La", "4d", "1/3", "2/3", 0], ["La", "6g", 0.2494, 0, 0.25], ["Ge", "6g", 0.6082, 0, 0.25]]}}, "notes_on_the_results": {"notes": ["Relaxed La₅Ge₃: space group P6_3/mcm, 16 atoms in the primitive cell, 31.58 Å³ per atom, 6.00 g/cm³", "Neighbours: La1 has 6 Ge at 3.31 Å and 8 La (2 at 3.52 and 6 at 3.91 Å). La2 has 5 Ge (2 at 3.13, 1 at 3.28 and 2 at 3.75 Å) and 6 La at 3.91 Å. Ge has 9 La (7 at 3.13 to 3.31 and 2 at 3.75 Å).", "Formation energy: −0.696 eV per atom, from double hcp La (space group P6_3/mmc) and Ge (space group Fd-3m).", "Magnetism: no moments. No lower state came from starting with parallel or opposed spins. The first, coarse run had moments, which died in the relaxation.", "Band gap (RPBE): none, so it is a metal. The density of states at the Fermi level, averaged over about 0.1 eV, is 1.25 per eV per atom."]}, "run_times": {"this_calculation": ["RPBE single point, 14 runs (16 atoms): from 14 s (96 k-points, light settings) to 2.3 min (80 k-points, spin-polarised, light settings) on 4 vCPUs, summing to 15 min.", "RPBE single point, 4 runs (spin-polarised, light settings): from 20 s (16 atoms, 80 k-points) to 50 s (32 atoms, 48 k-points) on 16 vCPUs, summing to 2.3 min.", "RPBE relaxation, 2 runs (16 atoms, 150 k-points, spin-polarised, 5 steps): 53 to 76 s each on 16 vCPUs.", "RPBE single point with band energies (16 atoms, 150 k-points, bands at 68 k-points): 21 s on 16 vCPUs (AMD EPYC).", "Together these used 2.3 vCPU-hours."]}}